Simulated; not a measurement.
{"material": "amorphous Ge₅₀Se₃₀Te₂₀", "nominal_atomic_percent": {"Ge": 50.0, "Se": 30.0, "Te": 20.0}, "how_its_cells_were_made": "A learned potential (a NEP) cooled 6 melts of about 100 atoms (starting temperature 1200 K) at 0.7 K/ps, under 0.3 GPa, and another, PET-MAD, annealed them. VASP, in r²SCAN+rVV10 without spin, then relaxed each glass's atoms and volume at 0 K. The melts were cooled under a load, which was chosen to bring six trial glasses near their measured densities. So fast a quench leaves more disorder than a real glass has, and the composition may really crystallise or unmix.", "cell": "Number 4 of 6. One cell's values scatter about the glass's.", "atoms_in_the_cell": {"Ge": 50, "Se": 30, "Te": 20}, "structure": {"method": "A learned potential's quench, last relaxed in r²SCAN+rVV10 by our DFT code.", "cubic_cell_side_angstrom": 14.118, "positions_angstrom": {"Ge": [[8.02, 3.71, 0.97], [5.54, 2.19, 12.32], [2.5, 4.45, 9.09], [7.93, 6.68, 9.51], [10.13, 5.59, 12.89], [13.36, 9.47, 4.69], [5.12, 9.38, 8.06], [3.72, 1.87, 6.46], [13.17, 5.99, 4.19], [11.84, 13.12, 9.31], [4.08, 1.33, 10.44], [13.57, 4.09, 2.63], [11.53, 2.32, 0.36], [7.61, 6.09, 13.15], [7.35, 2.89, 6.78], [12.89, 13.9, 3.25], [13.9, 0.27, 5.6], [8.86, 9.62, 12.28], [6.84, 12.65, 8.53], [2.2, 8.41, 12.63], [1.31, 11.53, 0.17], [2.96, 11.54, 10.39], [12.73, 5.3, 11.54], [5.77, 9.19, 0.19], [9.32, 5.42, 4.86], [8.43, 3.73, 10.55], [1.13, 8.58, 6.16], [3.12, 5.24, 3.07], [3.52, 1.87, 13.87], [5.38, 2.17, 2.63], [4.58, 0.73, 4.48], [13.24, 11.63, 7.87], [10.23, 10.37, 10.14], [14.12, 1.92, 9.26], [1.86, 6.2, 0.92], [12.95, 0.16, 0.71], [7.41, 8.49, 7.84], [5.63, 9.6, 4.39], [1.35, 2.27, 5.86], [11.1, 7.88, 6.95], [0.07, 9.59, 9.13], [9.15, 8.73, 1.7], [1.85, 8.07, 10.15], [3.51, 12.45, 1.68], [11.3, 10.89, 1.92], [13.75, 11.61, 12.29], [9.54, 0.76, 9.28], [8.11, 7.74, 5.53], [8.66, 1.11, 5.35], [7.96, 1.59, 12.12]], "Se": [[11.67, 5.18, 5.86], [2.82, 13.41, 3.82], [13.04, 9.51, 11.24], [5.72, 7.27, 4.87], [4.4, 3.86, 1.18], [9.02, 13.59, 7.26], [4.52, 10.05, 2.31], [0.94, 12.54, 6.61], [13.47, 7.66, 7.79], [8.5, 10.6, 8.28], [8.75, 4.79, 7.21], [0.62, 8.22, 0.31], [7.38, 3.25, 3.32], [2.17, 2.74, 10.89], [0.97, 5.84, 10.56], [12.17, 7.9, 3.26], [1.06, 14.06, 14.1], [3.22, 10.6, 12.77], [3.94, 0.3, 8.25], [1.25, 6.43, 4.99], [12.34, 3.16, 10.58], [7.24, 2.08, 9.05], [8.0, 10.62, 0.31], [1.58, 3.14, 3.5], [0.5, 3.81, 7.51], [3.77, 13.47, 11.72], [13.87, 13.44, 10.7], [5.31, 10.72, 10.02], [7.08, 8.04, 11.67], [3.64, 6.67, 13.44]], "Te": [[12.1, 1.04, 7.32], [10.43, 13.06, 3.34], [10.7, 8.13, 13.48], [6.73, 13.49, 4.54], [8.14, 13.23, 11.02], [3.8, 7.22, 8.6], [0.18, 4.21, 0.1], [10.47, 7.64, 9.69], [9.03, 1.11, 0.41], [6.86, 6.96, 1.42], [13.9, 11.22, 2.84], [5.97, 4.67, 11.49], [11.48, 10.62, 6.15], [11.65, 2.37, 3.12], [11.51, 12.26, 13.66], [8.16, 10.15, 4.3], [10.24, 5.14, 1.41], [5.45, 0.13, 0.9], [4.21, 10.89, 6.15], [4.96, 4.1, 6.64]]}}, "density": {"method": "The volume that VASP's r²SCAN+rVV10 gave after the learned potential's quench.", "known_error": "It was about 4% under the measured density in 32 chalcogenide glasses and films.", "g_per_cm3": 5.05}, "thermal_conductivity": {"method": "Calculated by the harmonic theory of Allen and Feldman, in r²SCAN+rVV10 without spin, by our plane-wave PAW DFT code. That relaxed the cell's atoms again at its volume, to 0.003 eV/Å, and found its force constants by perturbation theory, at 300 eV and Γ. They were interpolated to 4×4×4 wavevectors, with the long-ranged forces of the Born charges. A mode's diffusivity sums its couplings to the others by the heat flux, and we gave that sum's delta function a Gaussian's standard deviation of 0.38 meV, which is four spacings of the lower half of the modes. The modes have Bose–Einstein statistics, and the structure is frozen at every temperature. Anharmonicity, the long free paths of sound waves, any electrons' heat and a film's interfaces are left out.", "known_error": "It usually reads low, and it failed its check on changes. For about 35 chalcogenide glasses and films at room temperature, it gave a median of about 0.75 of the measured value, and 0.6 to 1.15 for eight in ten. Most bulk selenides read about 0.7, as did Ge₂Sb₂Te₅, the best-measured film, while one laboratory's films and two Te-rich glasses mostly read high. It followed the changes among bulk Ge–Ga–Se glasses, but among like tellurides it did worse than assuming none. Other temperatures are unchecked, and many such glasses soften or crystallise below 600 K.", "cautions": ["Some of these results are doubtful; see the notes after them."], "at_300_k_w_per_m_k": 0.196, "along_x_y_and_z_at_300_k_w_per_m_k": [0.169, 0.2, 0.22], "by_temperature_w_per_m_k": {"100 K": 0.176, "150 K": 0.188, "200 K": 0.192, "250 K": 0.195, "300 K": 0.196, "400 K": 0.197, "500 K": 0.198, "600 K": 0.198}, "notes_on_the_results": {"cautions": ["In this cell, some interpolated modes away from Γ are imaginary, and are left out."]}}, "dielectric_response": {"method": "Perturbation theory in r²SCAN+rVV10 by our DFT code, on one shifted k-point, with the ions' part from the harmonic modes at Γ. One soft mode can dominate that part in a cell.", "known_error": "These weren't checked against measurements, and defect levels in a quenched cell's gap can inflate them. In 99 chalcogenide cells the electronic constant was a median 6% above that of a method in VASP, and the static one 9%. In this cell, the program warned that the k-points may be too few for this response.", "electronic_dielectric_constant": 14.0, "static_dielectric_constant": 28.9, "mean_born_charges_e": {"Ge": 2.04, "Se": -2.29, "Te": -1.66}}, "run_times": ["r²SCAN+rVV10 relaxation, perturbation theory with a field and Allen–Feldman sums in our DFT code (100 atoms): 950 s on 16 vCPUs (AMD EPYC)."]}